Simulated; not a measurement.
{"series": "Ions by the loss of H from HfHₙ, in the gas", "what_changes": "the number of H ligands, n", "about": "These values are gathered from the members' own records, and the series may have further members that aren't given here. A pair of members is compared in the methods that have both. The methods disagree on it if two put it in opposite orders, each by more than any stated margin, and it's otherwise too close to tell if one is within that margin. Signs are counted likewise. A percentage is null where the mean size is within the margin. Agreement between methods doesn't show that they're right.", "quantities": [{"quantity": "the threshold at 0 K of dissociative attachment, with the electron on what is lost, in eV", "methods_and_checks": ["A threshold is the least energy that an electron has to bring for the parts at rest, with no barrier or resonance calculated, and a negative one means that the step gives out energy. Single points in PySCF, in a triple-zeta basis with diffuse functions (quadruple zeta for CCSD(T)), on ωB97X-D3(BJ) structures, with a shared spin–orbit shift and, unless the value is vertical, zero-point energy. A member may never have been made. Each ion has the lowest form that any start reached. Other isomers weren't searched for, and may lie lower. Thresholds of attachment aren't checked against measurements."], "members": [{"member": "e⁻ + HfH → Hf + H⁻", "note": "One determinant may give only part of the spin–orbit lowering of the free Hf, so thresholds that produce it may be too high.", "ωB97M-V": 1.99, "PBE0-D3(BJ)": 2.07, "r²SCAN-D4": 2.13, "B2GP-PLYP-D3(BJ)": 2.14, "CCSD(T)": 2.08}, {"member": "e⁻ + HfH2 → HfH + H⁻", "note": "In ωB97M-V, HfH2 is a mixture of spins (⟨S²⟩ is 0.32, against 0.00 for a pure singlet), and no energy is corrected for that.", "ωB97M-V": 2.13, "PBE0-D3(BJ)": 2.33, "r²SCAN-D4": 2.3, "B2GP-PLYP-D3(BJ)": 2.31, "CCSD(T)": 2.11}, {"member": "e⁻ + HfH3 → HfH2 + H⁻", "note": "In ωB97M-V, HfH2 is a mixture of spins (⟨S²⟩ is 0.32, against 0.00 for a pure singlet), and no energy is corrected for that.", "ωB97M-V": 2.38, "PBE0-D3(BJ)": 2.53, "r²SCAN-D4": 2.51, "B2GP-PLYP-D3(BJ)": 2.65, "CCSD(T)": 2.4}, {"member": "e⁻ + HfH4 → HfH3 + H⁻", "ωB97M-V": 2.63, "PBE0-D3(BJ)": 2.65, "r²SCAN-D4": 2.59, "B2GP-PLYP-D3(BJ)": 2.8, "CCSD(T)": 2.66}], "agreement": {"margin": 0.05, "all methods": {"on_each_member's_sign": {"agree": 4, "disagree": 0}, "on_each_pair's_order": {"agree": 5, "disagree": 0, "too_close_to_tell": 1}}, "PBE0-D3(BJ) against ωB97M-V": {"on_each_member's_sign": {"agree": 4, "disagree": 0}, "on_each_pair's_order": {"agree": 6, "disagree": 0}, "mean_difference": 0.112, "mean_absolute_difference_as_percent_of_the_mean_size": 4.9, "mean_absolute_difference_in_changes_between_members_as_percent_of_their_mean_size": 28.1}, "r²SCAN-D4 against ωB97M-V": {"on_each_member's_sign": {"agree": 4, "disagree": 0}, "on_each_pair's_order": {"agree": 6, "disagree": 0}, "mean_difference": 0.1, "mean_absolute_difference_as_percent_of_the_mean_size": 5.3, "mean_absolute_difference_in_changes_between_members_as_percent_of_their_mean_size": 29.5}, "B2GP-PLYP-D3(BJ) against ωB97M-V": {"on_each_member's_sign": {"agree": 4, "disagree": 0}, "on_each_pair's_order": {"agree": 6, "disagree": 0}, "mean_difference": 0.193, "mean_absolute_difference_as_percent_of_the_mean_size": 8.4, "mean_absolute_difference_in_changes_between_members_as_percent_of_their_mean_size": 17.1}, "CCSD(T) against ωB97M-V": {"on_each_member's_sign": {"agree": 4, "disagree": 0}, "on_each_pair's_order": {"agree": 5, "disagree": 0, "too_close_to_tell": 1}, "mean_difference": 0.03, "mean_absolute_difference_as_percent_of_the_mean_size": 1.8, "mean_absolute_difference_in_changes_between_members_as_percent_of_their_mean_size": 15.7}}}, {"quantity": "the threshold at 0 K of dissociative ionisation, in eV", "methods_and_checks": ["A threshold is the least energy that an electron has to bring for the parts at rest, with no barrier or resonance calculated, and a negative one means that the step gives out energy. Single points in PySCF, in a triple-zeta basis with diffuse functions (quadruple zeta for CCSD(T)), on ωB97X-D3(BJ) structures, with a shared spin–orbit shift and, unless the value is vertical, zero-point energy. A member may never have been made. Each ion has the lowest form that any start reached. Other isomers weren't searched for, and may lie lower. The check that follows covers only the members that are marked as within it. On 16 measured thresholds of dissociative ionisation (of halomethanes, three hydrides and three carbonyls), ωB97M-V is off by a mean of 0.25 eV (2.1%), which passes the limit of 3% that was set beforehand, as do its trends."], "members": [{"member": "e⁻ + HfH → Hf⁺ + H + 2 e⁻", "note": "The spin–orbit shift, which is only rough for a transition metal's ions, is 0.11 eV for this value. In ωB97M-V, Hf⁺ is a mixture of spins (⟨S²⟩ is 0.91, against 0.75 for a pure doublet), and no energy is corrected for that. Its own record has more doubts.", "ωB97M-V": 9.21, "PBE0-D3(BJ)": 9.23, "r²SCAN-D4": 9.35, "B2GP-PLYP-D3(BJ)": 9.14, "CCSD(T)": 9.23}, {"member": "e⁻ + HfH2 → HfH⁺ + H + 2 e⁻", "note": "In ωB97M-V, HfH2 is a mixture of spins (⟨S²⟩ is 0.32, against 0.00 for a pure singlet), and no energy is corrected for that. In ωB97M-V, HfH⁺ is a mixture of spins (⟨S²⟩ is 0.50, against 0.00 for a pure singlet), and no energy is corrected for that.", "ωB97M-V": 9.66, "PBE0-D3(BJ)": 9.66, "r²SCAN-D4": 9.76, "B2GP-PLYP-D3(BJ)": 9.56, "CCSD(T)": 9.69}, {"member": "e⁻ + HfH3 → HfH2⁺ + H + 2 e⁻", "ωB97M-V": 10.21, "PBE0-D3(BJ)": 10.14, "r²SCAN-D4": 10.27, "B2GP-PLYP-D3(BJ)": 10.12, "CCSD(T)": 10.21}, {"member": "e⁻ + HfH4 → HfH3⁺ + H + 2 e⁻", "ωB97M-V": 10.7, "PBE0-D3(BJ)": 10.58, "r²SCAN-D4": 10.71, "B2GP-PLYP-D3(BJ)": 10.62, "CCSD(T)": 10.69}], "agreement": {"margin": 0.05, "all methods": {"on_each_member's_sign": {"agree": 4, "disagree": 0}, "on_each_pair's_order": {"agree": 6, "disagree": 0}}, "PBE0-D3(BJ) against ωB97M-V": {"on_each_member's_sign": {"agree": 4, "disagree": 0}, "on_each_pair's_order": {"agree": 6, "disagree": 0}, "mean_difference": -0.0425, "mean_absolute_difference_as_percent_of_the_mean_size": 0.5, "mean_absolute_difference_in_changes_between_members_as_percent_of_their_mean_size": 9.8}, "r²SCAN-D4 against ωB97M-V": {"on_each_member's_sign": {"agree": 4, "disagree": 0}, "on_each_pair's_order": {"agree": 6, "disagree": 0}, "mean_difference": 0.0775, "mean_absolute_difference_as_percent_of_the_mean_size": 0.8, "mean_absolute_difference_in_changes_between_members_as_percent_of_their_mean_size": 8.6}, "B2GP-PLYP-D3(BJ) against ωB97M-V": {"on_each_member's_sign": {"agree": 4, "disagree": 0}, "on_each_pair's_order": {"agree": 6, "disagree": 0}, "mean_difference": -0.085, "mean_absolute_difference_as_percent_of_the_mean_size": 0.9, "mean_absolute_difference_in_changes_between_members_as_percent_of_their_mean_size": 2.0}, "CCSD(T) against ωB97M-V": {"on_each_member's_sign": {"agree": 4, "disagree": 0}, "on_each_pair's_order": {"agree": 6, "disagree": 0}, "mean_difference": 0.01, "mean_absolute_difference_as_percent_of_the_mean_size": 0.2, "mean_absolute_difference_in_changes_between_members_as_percent_of_their_mean_size": 2.8}}}, {"quantity": "the threshold at 0 K of dissociative attachment, with the electron on what remains, in eV", "methods_and_checks": ["A threshold is the least energy that an electron has to bring for the parts at rest, with no barrier or resonance calculated, and a negative one means that the step gives out energy. Single points in PySCF, in a triple-zeta basis with diffuse functions (quadruple zeta for CCSD(T)), on ωB97X-D3(BJ) structures, with a shared spin–orbit shift and, unless the value is vertical, zero-point energy. A member may never have been made. Each ion has the lowest form that any start reached. Other isomers weren't searched for, and may lie lower. Thresholds of attachment aren't checked against measurements."], "members": [{"member": "e⁻ + HfH2 → HfH⁻ + H", "note": "In ωB97M-V, HfH2 is a mixture of spins (⟨S²⟩ is 0.32, against 0.00 for a pure singlet), and no energy is corrected for that.", "ωB97M-V": 2.67, "PBE0-D3(BJ)": 2.46, "r²SCAN-D4": 2.47, "B2GP-PLYP-D3(BJ)": 2.58, "CCSD(T)": 2.53}, {"member": "e⁻ + HfH3 → HfH2⁻ + H", "note": "In the reference determinant of B2GP-PLYP-D3(BJ), HfH2⁻ is a mixture of spins (⟨S²⟩ is 1.10, against 0.75 for a pure doublet), which makes B2GP-PLYP-D3(BJ) less sure.", "ωB97M-V": 2.61, "PBE0-D3(BJ)": 2.53, "r²SCAN-D4": 2.57, "B2GP-PLYP-D3(BJ)": 2.65, "CCSD(T)": 2.45}, {"member": "e⁻ + HfH4 → HfH3⁻ + H", "note": "The triplet of HfH3⁻ lies too close to its singlet to be sure of its spin. In the reference determinant of CCSD(T), HfH3⁻ is a mixture of spins (⟨S²⟩ is 0.38, against 0.00 for a pure singlet), which makes CCSD(T) less sure.", "ωB97M-V": 2.95, "PBE0-D3(BJ)": 2.72, "r²SCAN-D4": 2.66, "B2GP-PLYP-D3(BJ)": 2.82, "CCSD(T)": 2.75}], "agreement": {"margin": 0.05, "all methods": {"on_each_member's_sign": {"agree": 3, "disagree": 0}, "on_each_pair's_order": {"agree": 2, "disagree": 1}}, "PBE0-D3(BJ) against ωB97M-V": {"on_each_member's_sign": {"agree": 3, "disagree": 0}, "on_each_pair's_order": {"agree": 2, "disagree": 1}, "mean_difference": -0.173, "mean_absolute_difference_as_percent_of_the_mean_size": 6.3, "mean_absolute_difference_in_changes_between_members_as_percent_of_their_mean_size": 44.1}, "r²SCAN-D4 against ωB97M-V": {"on_each_member's_sign": {"agree": 3, "disagree": 0}, "on_each_pair's_order": {"agree": 2, "disagree": 1}, "mean_difference": -0.177, "mean_absolute_difference_as_percent_of_the_mean_size": 6.4, "mean_absolute_difference_in_changes_between_members_as_percent_of_their_mean_size": 73.5}, "B2GP-PLYP-D3(BJ) against ωB97M-V": {"on_each_member's_sign": {"agree": 3, "disagree": 0}, "on_each_pair's_order": {"agree": 2, "disagree": 1}, "mean_difference": -0.06, "mean_absolute_difference_as_percent_of_the_mean_size": 3.2, "mean_absolute_difference_in_changes_between_members_as_percent_of_their_mean_size": 50.0}, "CCSD(T) against ωB97M-V": {"on_each_member's_sign": {"agree": 3, "disagree": 0}, "on_each_pair's_order": {"agree": 3, "disagree": 0}, "mean_difference": -0.167, "mean_absolute_difference_as_percent_of_the_mean_size": 6.1, "mean_absolute_difference_in_changes_between_members_as_percent_of_their_mean_size": 17.6}}}]}